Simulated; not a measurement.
{"formula": "La2GeTe", "space_group": "Pmmn", "property": "relaxed structure and formation energy", "method": {"name": "r²SCAN+rVV10", "program": "dft"}, "notes": ["A learned potential took the relaxation's first steps, and DFT finished it. No distortion of lower symmetry was looked for, except any that an order of spins or orbitals brings, so the crystal may be unstable against one.", "The values with spin–orbit coupling rest on a further run, with no atom moved. All the others leave it out.", "The hull is built from a list of measured and predicted phases of these elements, in the same method. Most of those were relaxed by a learned potential and then loosely by DFT, which in a few left the potential's cell as it was.", "A label such as La1 counts that element's sites, in the structure's order.", "The formation energy is relative to double hcp La, diamond Ge and trigonal Te."], "caution": "Some of these results are doubtful; see the notes after them.", "values": {"formation_energy_eV_per_atom": -1.476, "energy_above_hull_meV_per_atom": 18, "cohesive_energy_eV_per_atom": 5.23, "band_gap_eV": 0.0, "states_at_fermi_level_per_eV_per_atom": 0.09, "unenhanced_sommerfeld_coefficient_mJ_per_K2_per_mol_of_atoms": 0.22, "density_g_per_cm3": 6.1, "volume_Å3_per_atom": 32.55, "magnetic_order": "none", "formation_energy_with_spin_orbit_eV_per_atom": -1.475, "band_gap_with_spin_orbit_eV": 0.0, "states_at_fermi_level_with_spin_orbit_per_eV_per_atom": 0.09, "dimensions_of_bonding": 3, "is_polar": false, "nearest_neighbours_Å": {"La–Ge": 3.03, "La–Te": 3.2}, "neighbours": {"La1": "4 Ge (2 at 3.10 and 2 at 3.19 Å) and 2 Te at 3.33 Å", "La2": "2 Ge at 3.03 Å and 4 Te (2 at 3.20 and 2 at 3.33 Å)", "Ge": "6 La (2 at 3.03, 2 at 3.10 and 2 at 3.19 Å) [octahedron, angles 86 to 95°]", "Te": "6 La (2 at 3.20 and 4 at 3.33 Å) [TeLa₆ octahedron, angles 84 to 96°]"}, "lowest_mixture_of_other_formulas": [{"formula": "La3GeTe2", "space_group": "Fddd", "share_of_atoms": 0.75, "formation_energy_eV_per_atom": -1.658, "structure_is_from": "Alexandria"}, {"formula": "LaGe", "space_group": "Cmcm", "share_of_atoms": 0.25, "formation_energy_eV_per_atom": -0.961, "structure_is_from": "the Materials Project"}], "energy_above_that_mixture_meV_per_atom": 8}, "structure": {"origin_choice": 2, "cell": {"a": 4.473, "b": 6.375, "c": 9.131}, "sites": [["La", "2a", 0.25, 0.25, 0.109], ["La", "2a", 0.25, 0.25, 0.6498], ["Ge", "2b", 0.25, 0.75, 0.1265], ["Te", "2b", 0.25, 0.75, 0.6201]], "relaxed_in": "r²SCAN+rVV10", "before_relaxation": {"source": "a calculated one from the Alexandria database", "space_group": "Pmmn", "origin_choice": 2, "cell": {"a": 4.485, "b": 6.387, "c": 9.141}, "sites": [["La", "2a", 0.25, 0.25, 0.11], ["La", "2a", 0.25, 0.25, 0.648], ["Ge", "2b", 0.25, 0.75, 0.1264], ["Te", "2b", 0.25, 0.75, 0.621]]}}, "notes_on_the_results": {"notes": ["The states at the Fermi level are averaged over about 0.1 eV. Its bands overlap so little that this average may be what gives it most of them, so they and the Sommerfeld coefficient are only rough.", "Through its 2 Te, La1 shares an edge with 1 La, and corners with 8 La (La–Te–La 84 to 180°). Through its 4 Te, La2 shares edges with 5 La, and corners with 10 La (La–Te–La 84 to 180°). That count leaves out Ge.", "The crystal lies 18 meV per atom above another structure of this formula, one from Alexandria in space group R-3m. That structure has a formation energy of −1.494 eV per atom and 32.6 Å³ per atom, and is listed with 4 atoms in its primitive cell. On its own mesh of k-points, that structure's gap is zero in r²SCAN+rVV10.", "No lower state came from starting with parallel spins.", "It has no gap, as the valence and conduction bands overlap, by at least 0.09 eV.", "With spin–orbit coupling it has no gap, as the valence and conduction bands overlap by at least 0.04 eV. Without it there is none, as they overlap by at least 0.09 eV. The two overlaps come from different k-points, so a change in them needn't all be the coupling's.", "Its bands, in r²SCAN+rVV10, touch or overlap only slightly, and that functional can close a real gap."], "on_the_method": {"known_error": "On compounds with a large volume per atom in our tests, it missed measured formation enthalpies by 0.06 eV per atom and volumes by 1.7% on average. Its competing phases and elements may have used any of our builds. Put on one zero, their energies agreed within 0.13 meV per atom in nine of ten, but about one magnetic run in fifty ended in another state."}}, "run_times": {"relaxation_and_ground_state": ["The learned potential PET-MAD, first guess at the structure, which DFT may not use (8 atoms): 13 s on 4 vCPUs (AMD EPYC).", "r²SCAN+rVV10 single point, 4 runs (8 atoms): from 12 s (120 k-points, light settings) to 44 s (120 k-points, spin-polarised, light settings) on 4 vCPUs, summing to 87 s.", "r²SCAN+rVV10 single point (8 atoms, 336 k-points): 7 s on 16 vCPUs (AMD EPYC).", "r²SCAN+rVV10 relaxation, 2 runs (8 atoms): 11 s (140 k-points, 2 steps) and 12 s (80 k-points, 5 steps) on 16 vCPUs (AMD EPYC).", "r²SCAN+rVV10 single point with band energies, 2 runs (8 atoms, 180 k-points): 12 s (bands at 180 k-points) and 25 s (bands at 484 k-points) on 16 vCPUs.", "r²SCAN+rVV10 single point with band energies, 2 runs (8 atoms, 180 k-points): 19 s (bands at 14 k-points) and 48 s (bands at 7 k-points) on 4 vCPUs.", "r²SCAN+rVV10 single point with density of states (8 atoms, 108 k-points, 864-point k-mesh for the density of states): 13 s on 16 vCPUs (AMD EPYC).", "r²SCAN+rVV10+SOC single point with density of states (8 atoms, 108 k-points, 864-point k-mesh for the density of states): 3.1 min on 16 vCPUs (Intel Xeon).", "r²SCAN+rVV10+SOC single point with band energies (8 atoms, 108 k-points, bands at 15 k-points): 15 s on 16 vCPUs (AMD EPYC).", "Together these used 86 vCPU-minutes."]}}